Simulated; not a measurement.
{"formula": "KFe4HC13O13", "space_group": "Cc", "property": "band gap under pressure", "method": {"name": "r²SCAN+rVV10, from cells of slightly less and more volume with the shape and atoms relaxed, at 0 K", "program": "dft", "known_error": "In our tests of r²SCAN on nine mostly stiff crystals without moments, the gap's dE/d ln V was on average 1.0 eV from the measured one and its dE/dP 7 meV per GPa, though a soft crystal's error per GPa can be many times that."}, "notes": ["The remaining notes are on the crystal's structure and ground state.", "The gap in r²SCAN+rVV10 is typically 20 to 30% too narrow, by our tests."], "caution": "Some of these results are doubtful; see the notes after them.", "values": {"gap_slope_with_pressure_meV_per_GPa": 16.0, "gap_slope_with_log_volume_eV": -0.25, "least_direct_gap_slope_with_log_volume_eV": -0.28, "hydrostatic_bulk_modulus_GPa": 15.9}, "structure": {"cell": {"a": 9.152, "b": 13.487, "c": 14.318, "beta": 91.8}, "sites": [["K", "4a", -0.0028, 0.0515, -0.0031], ["Fe", "4a", 0.0164, 0.3746, 0.1344], ["Fe", "4a", 0.1891, 0.2483, 0.2249], ["Fe", "4a", 0.2733, 0.2169, 0.6767], ["Fe", "4a", 0.4643, 0.1743, 0.8056], ["H", "4a", 0.492, 0.0754, 0.7372], ["C", "4a", 0.0415, 0.4136, 0.3832], ["C", "4a", 0.0566, 0.3139, 0.0302], ["C", "4a", 0.1315, 0.1271, 0.6644], ["C", "4a", 0.1621, 0.4576, 0.1255], ["C", "4a", 0.1754, 0.311, 0.7317], ["C", "4a", 0.2596, 0.1625, 0.3086], ["C", "4a", 0.2577, 0.2679, 0.566], ["C", "4a", 0.2792, 0.3471, 0.28], ["C", "4a", 0.2853, 0.1339, 0.8265], ["C", "4a", 0.3175, 0.2283, 0.1371], ["C", "4a", 0.3786, 0.046, 0.59], ["C", "4a", 0.4638, 0.2634, 0.6906], ["C", "4a", 0.4735, 0.2784, 0.8785], ["O", "4a", 0.0317, 0.1576, 0.1746], ["O", "4a", 0.0356, 0.0735, 0.6502], ["O", "4a", 0.0828, 0.2723, 0.9625], ["O", "4a", 0.0866, 0.4746, 0.4319], ["O", "4a", 0.11, 0.3726, 0.7665], ["O", "4a", 0.1852, 0.0996, 0.8628], ["O", "4a", 0.258, 0.3022, 0.4922], ["O", "4a", 0.2562, 0.4878, 0.6132], ["O", "4a", 0.3078, 0.1086, 0.3633], ["O", "4a", 0.2988, 0.0104, 0.0553], ["O", "4a", 0.3461, 0.4087, 0.3174], ["O", "4a", 0.4059, 0.2158, 0.0831], ["O", "4a", 0.4771, 0.3482, 0.9251]], "relaxed_in": "r²SCAN+rVV10", "starting_structure": "a measured one from the Crystallography Open Database"}, "ground_state": {"method": "r²SCAN+rVV10", "program": "dft", "energy_above_hull_meV_per_atom": 396, "band_gap_eV": 1.76, "magnetic_order": "none"}, "notes_on_the_results": {"notes": ["With 2% less and more volume (steps of 0.02 in ln V), and the shape and atoms relaxed, the pressure changes by +0.35 and −0.29 GPa, which is a bulk modulus of 15.9 GPa. Each 1% of volume changes a by 0.33%, b by 0.42% and c by 0.24%, and the angles too.", "The r²SCAN+rVV10 gap changes by +6 meV when squeezed and by −5 meV when stretched, so dE/d ln V is −0.25 eV and dE/dP is 16.0 meV per GPa.", "The least direct gap changes by +6 meV when squeezed and by −5 meV when stretched, so its dE/d ln V is −0.28 eV and its dE/dP is 17.7 meV per GPa.", "A slope of under 1 eV in the volume is within the method's error, so even its sign is unsure.", "The remaining notes are on the crystal's structure and ground state.", "Its volume ends 8% smaller than in the measured structure from which it began."]}, "run_times": {"this_property": ["r²SCAN+rVV10 relaxation in a fixed cell, 7 runs (64 atoms, 48 k-points): from 45 s (4 steps) to 2.8 min (8 steps) on 16 vCPUs, summing to 13 min.", "r²SCAN+rVV10 single point with band energies, 3 runs (64 atoms, bands at 32 k-points): from 42 s (12 k-points) to 70 s (16 k-points) on 16 vCPUs (Intel Xeon), summing to 3.0 min.", "Together these used 4.3 vCPU-hours."]}}